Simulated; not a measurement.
{"formula": "SrPdAu2Ge", "space_group": "Imm2", "property": "optical response and colour of a metal", "method": {"name": "r²SCAN", "program": "dft", "known_error": "In our tests on 21 metals, its reflectance near 633 nm missed the measured one by 4 percentage points in the median, but by 19 to 28 in copper, TiN and AuAl₂, and in an earlier test by 38 in VN."}, "notes": ["The spectrum is that of independent particles, without local fields or spin–orbit coupling. The free electrons' damping isn't calculated, but taken as 0.1 eV. The transitions between bands are smeared by 0.1 eV, and their lifetimes, which would smooth peaks and dips, are left out.", "A reflectance is a flat surface's at normal incidence, and the colour is that of its mirror reflection in daylight. They and ε are means over polarisations. The film is free-standing and has that mean ε, and the sunlight is AM1.5G. The sphere is far smaller than the wavelength, and a value for a range is a mean over photon energy.", "r²SCAN puts the filled d bands of Au too high, so any transitions from them begin too low, in a true metal by some tenths of an eV.", "The lowest plasmon is taken as the first energy at which ε₁ rises through zero with an ε₂ under 2, or under 5 if that zero is sharp. The strongest peak of energy loss can lie far higher. Over 8 eV ε₁ often grazes zero, so the plasmon can be many eV wide, and another zero could have counted. Its energy hasn't been tested against measurement."], "structure": {"cell": {"a": 4.22, "b": 4.448, "c": 11.206}, "sites": [["Sr", "2a", 0, 0, 0], ["Pd", "2b", 0, 0.5, 0.2462], ["Au", "2a", 0, 0, 0.4047], ["Au", "2b", 0, 0.5, 0.7399], ["Ge", "2a", 0, 0, 0.6297]], "relaxed_in": "r²SCAN", "starting_structure": "a calculated one from the Alexandria database"}, "values": {"unscreened_plasma_energy_of_free_electrons_eV": 5.04, "least_unscreened_plasma_energy_over_polarisations_eV": 4.56, "polarisation_of_plasmon_and_onset": "along c", "lowest_plasmon_eV": 11.21, "interband_onset_eV": null, "reflectance_percent": {"450 nm": 47, "550 nm": 57, "633 nm": 55, "650 nm": 54}, "permittivity_at_633_nm": {"ε1": -3.5, "ε2": 14}, "interband_ε2": {"0.5 eV": 60, "0.75 eV": 30, "1 eV": 21, "1.25 eV": 19, "1.5 eV": 14, "2 eV": 14, "3 eV": 7.4, "5 eV": 4.7}, "plasmonic_quality_−ε1/ε2_at_633_nm": 0.25, "colour_CIELAB": {"L*": 80, "a*": -3, "b*": 8, "C*": 8}, "sunlight_absorbed_by_an_opaque_piece_percent": 39, "daylight_through_a_10_nm_film_percent": 34, "width_of_hyperbolic_range_eV": 0.0, "absorption_of_a_small_sphere_in_water_um2_per_um3": {"400 to 700 nm": 27, "700 to 1350 nm": 7.2}, "mean_interband_ε2_from_800_to_2500_nm": 25}, "ground_state": {"method": "r²SCAN", "program": "dft", "energy_above_hull_meV_per_atom": 62, "magnetic_order": "none"}, "notes_on_the_results": {"notes": ["The free electrons' plasma energy is 5.04 eV (5.2 along a, 4.6 along b and 5.3 along c). The plasmon is given for light polarised along c, where the crystal conducts best. That polarisation's ε₁ first rises through zero at 3.45 eV, but with an ε₂ of 5.4 that is too damped to count as a plasmon. The lowest zero that is sharp, or has little loss, is the plasmon at 11.21 eV.", "For light polarised along c, the ε₂ of the transitions between bands is already over 1 at 0.3 eV, the lowest energy that is looked at, so no onset is given. A clear window, in which it stays under 1 just above the plasmon, is looked for only where the plasmon lies under 5 eV.", "At 633 nm, by axis, ε is −0.92 + 14i along a, 0.64 + 16i along b and −10 + 12i along c. Depending on the polarisation, it reflects 50% along a, 49% along b and 67% along c, a contrast of 18 points.", "The absorption of a small sphere of it in water has no strong, clear peak between 0.5 and 5 eV, but rises to 72 μm² per μm³ by 5 eV. The sphere's plasmon needs ε₁ near −3.5 and a small ε₂.", "From 3.46 eV to 5.23 eV, ε₁ is negative for one polarisation and positive for another, and that is the widest of several such stretches. But to count as hyperbolic it has to be larger in size than ε₂ in both, and no such range is 0.05 eV wide. Within that stretch it comes nearest at 4.01 eV, where ε is −1.6 + 5.7i along a, −0.19 + 5.7i along b and 1.6 + 5.8i along c."]}, "run_times": {"this_property": ["r²SCAN single point with independent-particle optics (5 atoms, 576 k-points, 83 bands, k·p interpolation between the k-points): 97 s on 4 vCPUs (Intel Xeon)."]}}